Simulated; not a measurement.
{"formula": "GaNpBr4", "space_group": "Imma", "property": "refractive index and optical absorption", "method": {"name": "r²SCAN+rVV10 by independent particles, moved to HSE06's gap, without excitons, local fields, phonons or spin–orbit coupling", "program": "dft", "known_error": "We have no test on magnets, and in our tests on 54 other crystals with direct gaps over 1.2 eV, it missed the refractive index measured below the gap by 3% on average."}, "notes": ["In a magnet one shift for all transitions is crude, and those within an ion's own shell, which colour many such crystals, are missing. With Np, spin–orbit coupling could lower the edge by anything from almost nothing to about 1.2 eV, and no value from this spectrum is corrected for that. If p, d or f levels of Np form a band edge, spin–orbit coupling mixes them, which can brighten a weak or forbidden transition, though not one that parity forbids, and can shrink the spread between polarisations. r²SCAN+rVV10 misplaces the f levels of Np, so the transitions from or to them are unreliable.", "Spin–orbit coupling, which is left out, splits a partly filled f shell, and may change the gap and this spectrum markedly.", "The onsets share the error of HSE06's gap. We have no test on such magnets, and in our tests on four magnetic dioxides of actinides HSE06 missed the measured gap by 0.3 eV on average.", "The remaining notes are on the crystal's structure and ground state.", "A partly filled 5f shell has several states in r²SCAN, and a calculation can end in one that is up to 0.1 eV per atom above the lowest, with another gap and another ranking of the magnetic orders.", "The ground state's moments on neptunium are the spins alone, without the orbital moments that spin–orbit coupling brings. The real moments on neptunium, and their order, may be quite different, or they may vanish.", "r²SCAN puts the filled 5f levels of neptunium too high and the empty ones too low, so the real gap may be much wider than r²SCAN's, as it was by 1.5 to 2 eV in our tests of three dioxides.", "r²SCAN+rVV10 can choose the wrong magnetic order, or give one to a crystal that really has none."], "caution": "The crystal's structure or ground state is in some doubt; see the notes after the results.", "values": {"refractive_index_at_long_wavelengths": 1.93, "electronic_permittivity": 3.73, "refractive_index_at_589_nm": 2.0, "refractive_index_at_589_nm_by_polarisation": {"along a": 2.07, "along b": 1.93, "along c": 1.99}, "birefringence_at_long_wavelengths": 0.108, "birefringence_at_589_nm": 0.148, "abbe_number": 17, "onset_of_direct_absorption_at_1_per_μm_eV": 3.17, "onset_above_band_gap_eV": 0.2, "onset_of_direct_absorption_at_10_per_μm_eV": 3.25, "direct_absorption_at_589_nm_per_μm": 0, "efficiency_of_an_ideal_solar_cell_0.5_μm_thick_by_direct_absorption_percent": 3.0}, "structure": {"cell": {"a": 8.647, "b": 8.155, "c": 12.534}, "sites": [["Ga", "4a", 0, 0, 0], ["Np", "4c", 0.25, 0.25, 0.25], ["Br", "8h", 0, 0.0066, 0.2495], ["Br", "8i", 0.2617, 0.25, 0.0233]], "relaxed_in": "r²SCAN+rVV10", "starting_structure": "a calculated one from the Alexandria database"}, "ground_state": {"method": "r²SCAN+rVV10", "program": "dft", "energy_above_hull_meV_per_atom": 147, "magnetic_order": "antiferromagnetic", "kind_of_order_is_decided_in_this_method": false}, "notes_on_the_results": {"notes": ["Every transition is moved up by 1.30 eV, which makes the least direct gap 3.00 eV, as in HSE06. The band gap in HSE06 is 2.98 eV, and without phonons nothing is absorbed between the two.", "The transition across r²SCAN+rVV10's least direct gap is forbidden or nearly so: its Kane energy 2|p|²/m is under 0.01 eV. The first transition at that point whose mean Kane energy is 1 eV or more lies 2.53 eV higher.", "Some polarisation reaches 1 per μm at 3.15 eV, and at 3.67 eV all of them do, a spread of 0.52 eV. By axis, it is first reached at 3.15 eV along a, 3.36 eV along b and 3.67 eV along c.", "Up to 10 eV, the mean ε₂, smoothed by 0.1 eV, has peaks of 0.99 at 3.3 eV, 1.0 at 4.5 eV and 6.7 at 7.1 eV.", "Sunlight (AM1.5G) offers 2.0 mA/cm² above the band gap of 2.98 eV, of which a film 500 nm thick on a mirror, with no reflection at its front, absorbs 1.2. With only the radiative loss of a perfect absorber with that gap, a film's efficiency would be 3.0%.", "The remaining notes are on the crystal's structure and ground state.", "Its orders lie further apart than couplings of spins could put them, mostly by their fillings of the 5f orbitals, so the order is in doubt."]}, "run_times": {"this_property": ["HSE06 single point with band energies, 2 runs (24 atoms, 15 k-points, bands at 5 k-points, spin-polarised): 24 to 28 min each on 32 vCPUs (Intel Xeon).", "PBEsol+U single point, with its SCF unconverged (24 atoms, 3 k-points, spin-polarised): 1.7 min on 4 vCPUs (Intel Xeon).", "PBEsol+U single point, 2 runs (24 atoms, 3 k-points, spin-polarised): 19 s to 7.5 min each on 4 vCPUs (Intel Xeon).", "PBEsol+U search for the lowest filling of the orbitals (24 atoms, 3 k-points, spin-polarised, light settings): 7.0 min on 4 vCPUs (Intel Xeon).", "r²SCAN+rVV10 single point with independent-particle optics, with its SCF unconverged (24 atoms, 60 k-points, 197 empty bands, spin-polarised): 6.5 min on 16 vCPUs (Intel Xeon).", "r²SCAN+rVV10 single point with independent-particle optics (24 atoms, 60 k-points, 197 empty bands, k·p interpolation between the k-points, spin-polarised): 2.3 h on 32 vCPUs (Intel Xeon).", "r²SCAN+rVV10 single point with independent-particle optics (24 atoms, 60 k-points, 1 k-point for the optics, 98 empty bands, spin-polarised): 18 min on 16 vCPUs (Intel Xeon).", "Together these used 109 vCPU-hours."]}}